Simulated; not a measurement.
{"material": "Ba on CdS(10-10)", "family": "semiconductors under one contact", "design": {"semiconductor": "CdS", "face": "(10-10)", "contact": "Ba"}, "name": "Ba on CdS(10-10)", "semiconductor": "CdS", "semiconductor_face": "(10-10)", "contact": "Ba", "contact_structure": "bcc", "contact_space_group": "Im-3m", "spin": "none, so any magnetic order is left out", "terminating_element": null, "segregated_element": null, "method": "Periodic cells of alternating semiconductor and contact, each with two interfaces and its own orientation of the contact, which takes the strain. The learned potential PET-MAD chose each cell's endings and arrangement. Our DFT code then relaxed all but the semiconductor's middle in r²SCAN (PAW, 480 eV). A barrier joins r²SCAN's Fermi level to the bulk's HSE06 band edges through the electrostatic potential in that middle, with spin–orbit coupling in the valence edge. It and the interface energy are means of the cell's two interfaces. The interface energy is against the bulk semiconductor and the strained contact, whose strain energy is the learned potential's, at the chemical potentials given, which are in the middle of any range that is left free, and against the pure element for any added atoms. That with no reservoir has each cell at the potentials that favour it least, of those that the two crystals allow. A relaxation has settled once its forces are under 0.12 eV/Å and the next step promises under 0.03 eV, or once they are under 0.35 eV/Å and two steps have gained under 0.03 eV.", "check_against_measurements": {"summary": "The calculated electron barriers were compared with 84 published values, for cleanly laid metals and a few silicides on 16 semiconductors, and their difference between two semiconductors under one contact was 0.42 eV off (root mean square), or 0.38 eV without two partly finished cases. Diamond, SiC, GaN and ZnO were then set aside, as their barriers had been 0.6 to 1.2 eV off in separate checks of changing the contact, and on the other eleven it was 0.30 eV off, against 0.58 eV for predicting none, with barriers that were 0.16 eV too low on average, and nearly 0.4 eV on ZnS, ZnTe and CdTe. The difference between two contacts on one III–V crystal was worse than predicting none, and so was that between two nitrides or other such compounds on Si or Ge. On Ge, counting a later comparison, six of the seven contacts that were calculated under 0.35 eV measure 0.49 to 0.60. The ordered alloys, InAs, GaSb, AlSb, AlP, BP, BAs, BeTe, CdSe, the polar faces of CdS, compound contacts on any of these but Si and Ge, hole barriers, interface energies and the effect of changing the face are unchecked.", "properties": {"electron barrier": {"bar": "missed, with an error in a change of 0.42 eV, against a bar of 0.40 and 1.50 for predicting no change, once two partly finished cases are counted", "least_change_taken_as_resolved": "0.45 eV"}}, "failed": {"a barrier's change between two contacts on one III–V crystal": "an error in a change of 0.22 eV, against a bar of 0.40 and 0.17 for predicting no change", "a barrier's change between two nitrides or other such compounds on Si or Ge": "an error in a change of 0.36 eV, against a bar of 0.40 and 0.26 for predicting no change"}}, "notes": ["every interface is clean and at 0 K; the search lets the outer 3 to 4 Å of each crystal mix, which for a reactive metal can take up most or all of the contact, as that may be only 11 Å thick", "the search is short and can miss the lowest arrangement, and the barriers have no image lowering or band bending", "the k-mesh is shifted to leave out the zone's centre, so states at a band's very edge aren't sampled; a negative barrier means that the Fermi level lies in the band, and its size is rough", "VASP supplied the band edges' small steps from the k-mesh to the true extrema, and the spin–orbit shift"], "caution": "Some of these results are doubtful; see the notes after them.", "electron_barrier_eV": -0.21, "hole_barrier_eV": 2.37, "hse06_band_gap_eV": 2.16, "interface_energy_J_per_m2": -5.06, "interface_energy_with_no_reservoir_J_per_m2": -4.37, "values_are": "means over the cells", "cells_without_a_result": 0, "barrier_standard_error_eV": 0.7, "barrier_standard_error_is": "from the difference between a cell's two interfaces", "chemical_potentials_against_the_elements_eV": {"Cd": -0.81, "S": -0.81, "Ba": 0.0}, "cells": [{"contact_face": "(211)", "contact_strains_percent": [-5.0, -5.4], "area_angstrom2": 56.5, "formula": "Ba15Cd27S33", "electron_barrier_eV": -0.21, "hole_barrier_eV": 2.37, "interface_energy_J_per_m2": -5.06, "rough_electron_barriers_at_the_semiconductors_upper_and_lower_faces_from_the_field_in_its_middle_eV": [0.49, -0.91], "depth_of_the_deepest_atom_whose_bonding_differs_from_the_bulks_angstrom": 3.6, "k_mesh": [4, 4, 1], "largest_force_eV_per_angstrom": 0.055, "relaxation_settled": true, "thickest_mixed_layer_angstrom": 8.0, "contact_atoms": 15, "contact_atoms_over_3.6_angstrom_from_the_semiconductors": 0, "structure_from_the_learned_potential": {"lattice_angstrom": [[4.17, 6.778, 0.0], [-4.17, 6.778, 0.0], [1.006, 3.367, 39.133]], "species": ["Ba", "S", "S", "Cd", "Cd", "S", "S", "Cd", "Ba", "S", "Ba", "S", "Ba", "S", "Cd", "S", "Cd", "Cd", "S", "Cd", "S", "Cd", "S", "Cd", "S", "Cd", "S", "Cd", "S", "Cd", "S", "Cd", "S", "Cd", "S", "Cd", "S", "Cd", "S", "Cd", "S", "Cd", "S", "Cd", "S", "Cd", "S", "Cd", "S", "Cd", "S", "S", "Cd", "Cd", "Cd", "S", "Cd", "Cd", "Ba", "Ba", "S", "S", "S", "Ba", "Ba", "Ba", "S", "S", "S", "Ba", "Ba", "Ba", "Ba", "Ba", "Ba"], "cartesian_positions_angstrom": [[-0.725, 6.537, -18.991], [-1.164, 4.247, -16.852], [-1.166, 8.846, -16.915], [-5.297, 6.555, -17.94], [-1.157, 7.9, -13.242], [-4.138, 3.603, -12.97], [0.163, 2.061, -13.432], [1.112, 6.343, -12.253], [-3.905, 6.335, -11.748], [2.486, 7.775, -10.084], [-0.197, 3.664, -10.404], [-1.328, 6.596, -10.282], [-0.06, 9.251, -9.87], [2.007, 4.067, -8.019], [2.152, 6.651, -7.831], [-2.151, 3.938, -7.851], [-2.021, 6.472, -7.764], [-0.023, 3.255, -6.529], [0.096, 0.7, -6.664], [-0.11, 10.138, -6.493], [0.031, 7.565, -6.699], [0.0, 0.003, -4.214], [0.0, 11.004, -4.214], [0.0, 6.781, -4.214], [0.0, 4.226, -4.214], [2.085, 3.392, -3.01], [-2.085, 7.615, -3.01], [-2.085, 3.392, -3.01], [2.085, 7.615, -3.01], [-2.085, 6.781, -0.602], [-2.085, 4.226, -0.602], [2.085, 6.781, -0.602], [2.085, 4.226, -0.602], [0.0, 10.169, 0.602], [0.0, 7.615, 0.602], [0.0, 3.392, 0.602], [0.0, 0.837, 0.602], [0.0, 6.781, 3.01], [0.0, 4.226, 3.01], [0.0, 0.003, 3.01], [0.0, 11.004, 3.01], [-2.085, 3.392, 4.214], [2.085, 7.615, 4.214], [2.085, 3.392, 4.214], [-2.085, 7.615, 4.214], [1.984, 6.724, 6.568], [2.16, 4.174, 6.672], [-2.034, 6.742, 6.559], [-2.067, 4.181, 6.695], [0.074, 3.402, 7.872], [-0.026, 0.878, 7.538], [-0.02, 7.45, 7.977], [0.036, 9.985, 7.846], [-1.527, 6.233, 9.955], [3.608, 6.826, 9.852], [0.134, 3.925, 10.397], [0.285, 11.132, 10.565], [-2.082, 2.274, 10.665], [-2.953, 8.533, 12.423], [1.264, 5.948, 12.377], [-0.187, 13.037, 13.965], [0.48, 3.789, 14.868], [-0.245, 8.181, 13.929], [-1.708, 6.09, 15.74], [2.164, 8.105, 15.754], [-0.715, 10.688, 15.789], [3.805, 6.519, 17.849], [-0.606, 7.947, 17.928], [1.972, 10.6, 17.723], [1.973, 13.194, 20.05], [1.842, 6.407, 20.148], [-1.878, 9.949, 23.431], [4.7, 9.472, 17.858], [2.676, 12.212, 24.085], [2.596, 7.561, 24.118]]}, "structure_relaxed_in_r2scan": {"lattice_angstrom": [[4.17, 6.778, 0.0], [-4.17, 6.778, 0.0], [0.747, 3.365, 39.106]], "species": ["Ba", "S", "S", "Cd", "Cd", "S", "S", "Cd", "Ba", "S", "Ba", "S", "Ba", "S", "Cd", "S", "Cd", "Cd", "S", "Cd", "S", "Cd", "S", "Cd", "S", "Cd", "S", "Cd", "S", "Cd", "S", "Cd", "S", "Cd", "S", "Cd", "S", "Cd", "S", "Cd", "S", "Cd", "S", "Cd", "S", "Cd", "S", "Cd", "S", "Cd", "S", "S", "Cd", "Cd", "Cd", "S", "Cd", "Cd", "Ba", "Ba", "S", "S", "S", "Ba", "Ba", "Ba", "S", "S", "S", "Ba", "Ba", "Ba", "Ba", "Ba", "Ba"], "cartesian_positions_angstrom": [[-0.483, 6.589, -18.93], [-1.072, 4.355, -16.843], [-1.072, 8.872, -16.88], [-5.426, 6.651, -17.899], [-1.181, 7.927, -13.324], [-4.152, 3.551, -12.949], [0.252, 2.083, -13.44], [0.973, 6.298, -12.287], [-3.971, 6.317, -11.838], [2.439, 7.755, -10.112], [-0.224, 3.644, -10.43], [-1.385, 6.601, -10.312], [-0.098, 9.274, -9.937], [2.002, 4.071, -8.012], [2.136, 6.668, -7.861], [-2.177, 3.946, -7.85], [-2.04, 6.486, -7.826], [-0.038, 3.27, -6.561], [0.084, 0.707, -6.656], [-0.123, 10.122, -6.513], [0.01, 7.546, -6.681], [0.0, 0.003, -4.214], [0.0, 11.004, -4.214], [0.0, 6.781, -4.214], [0.0, 4.226, -4.214], [2.085, 3.392, -3.01], [-2.085, 7.615, -3.01], [-2.085, 3.392, -3.01], [2.085, 7.615, -3.01], [-2.085, 6.781, -0.602], [-2.085, 4.226, -0.602], [2.085, 6.781, -0.602], [2.085, 4.226, -0.602], [0.0, 10.169, 0.602], [0.0, 7.615, 0.602], [0.0, 3.392, 0.602], [0.0, 0.837, 0.602], [0.0, 6.781, 3.01], [0.0, 4.226, 3.01], [0.0, 0.003, 3.01], [0.0, 11.004, 3.01], [-2.085, 3.392, 4.214], [2.085, 7.615, 4.214], [2.085, 3.392, 4.214], [-2.085, 7.615, 4.214], [1.997, 6.755, 6.606], [2.169, 4.213, 6.608], [-2.044, 6.733, 6.595], [-2.061, 4.178, 6.68], [0.11, 3.423, 7.864], [-0.015, 0.913, 7.53], [-0.024, 7.486, 7.963], [0.007, 10.045, 7.904], [-1.401, 6.149, 10.012], [3.526, 6.837, 9.852], [0.357, 3.915, 10.331], [0.399, 11.198, 10.485], [-1.976, 2.359, 10.877], [-2.906, 8.471, 12.404], [1.307, 5.953, 12.389], [-0.134, 12.966, 13.957], [0.514, 3.718, 14.926], [-0.215, 8.146, 14.01], [-1.638, 6.043, 15.761], [2.336, 8.173, 15.691], [-0.71, 10.639, 15.824], [3.752, 6.459, 17.878], [-0.632, 7.972, 17.981], [2.058, 10.571, 17.802], [1.916, 13.184, 20.071], [1.738, 6.493, 20.115], [-2.157, 9.994, 23.25], [4.777, 9.431, 18.054], [2.488, 12.293, 24.047], [2.39, 7.61, 24.034]]}}], "notes_on_the_results": {"notes": ["in cell 1 the two interfaces together are rich in the semiconductor's anions, as the search could choose among a face's endings and add atoms; a real contact with fewer to draw on could have another barrier", "in cell 1 none of the contact's atoms is clear of the semiconductor's, so the Fermi level is the reacted layer's, which needn't be a metal", "at electron barriers under 0.18 eV the Fermi level is inside r²SCAN's own conduction band, whose electrons may hold the barrier up", "in its cell the two crystals have mixed, so the interface isn't abrupt: the barrier there is that of the mixed layer found, and not of the contact's own crystal and face, and the interface energy includes the heat of that reaction, as far as this thin cell and short search let it go", "the search could add or remove atoms at the chemical potentials given, as if from a reservoir, and the interface energy includes what that gained; had the two crystals been their only source, with pure elements left over, the same cells would give −4.37 J/m², or less if those elements reacted in turn", "the calculated gap is 0.2 to 0.4 eV narrower than the measured one"]}, "run_times": ["structure search with the learned potential PET-MAD, 2 runs (75 to 159 atoms): 352 to 779 s each on 16 vCPUs (AMD EPYC).", "r²SCAN relaxation in our DFT code (75 atoms): 102 s on 16 vCPUs (AMD EPYC).", "r²SCAN single point in our DFT code (75 atoms): 353 s on 16 vCPUs (AMD EPYC)."]}